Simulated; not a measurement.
{"formula": "HgGa4P4Se", "space_group": "R3m", "property": "second-order optical susceptibility", "method": {"name": "r²SCAN perturbation theory to third order, for the electrons at low frequency with the ions held", "program": "The DFT code, with our own scripts for the figures over directions", "known_error": "In our tests on CdTe, ZnGeP₂, GaAs and ZnO, whose gaps in r²SCAN are under 1.5 eV, the largest entries were 1.2, 1.2, 1.35 and 3.2 times those measured with infrared light (ZnO's by Zu et al., arXiv:2304.14532), and a smaller entry was far rougher."}, "notes": ["The response has local fields but no excitons, and keeps r²SCAN's own gap, which is about 1.2 eV on its k-mesh, though a mesh can miss the band edges.", "d is half of χ⁽²⁾, in Voigt's notation with x along a and z along c. Symmetry, and Kleinman's at low frequency, gives the entries that aren't listed, and all change sign in the inverted crystal.", "A powder's d is Kurtz and Perry's root mean square over orientations, which ignores phase matching. The largest d is a size, without its sign.", "The tests that give the known error had no compound of Hg.", "The values leave out spin–orbit coupling.", "The remaining notes are on the crystal's structure and ground state.", "With spin–orbit coupling a gap in r²SCAN is usually too narrow, so it needn't be nearer the real one than the gap without."], "caution": "The crystal's structure or ground state is in some doubt; see the notes after the results.", "values": {"powder_d_pm_per_V": 58.6, "largest_d_with_pump_and_harmonic_polarised_alike_pm_per_V": 85.3, "light_polarised_for_that_d": "along c", "d_pm_per_V": {"d33": 85.3, "d22": -54.3, "d31": -40.3}, "refractive_indices_for_light_polarised": {"across c": 3.092, "along c": 3.2}, "miller_ratio_pm_per_V": 0.086}, "structure": {"cell": {"a": 3.904, "c": 49.27}, "sites": [["Hg", "3a", 0, 0, 0], ["Ga", "3a", 0, 0, 0.1919], ["Ga", "3a", 0, 0, 0.398], ["Ga", "3a", 0, 0, 0.5885], ["Ga", "3a", 0, 0, 0.795], ["P", "3a", 0, 0, 0.0494], ["P", "3a", 0, 0, 0.2399], ["P", "3a", 0, 0, 0.4461], ["P", "3a", 0, 0, 0.843], ["Se", "3a", 0, 0, 0.6374]], "relaxed_in": "r²SCAN", "starting_structure": "a calculated one, made by putting other elements into a structure from the Materials Project or the Crystallography Open Database and relaxing it with the learned potential PET-OMat"}, "ground_state": {"method": "r²SCAN", "program": "dft", "energy_above_hull_meV_per_atom": 29, "magnetic_order": "none"}, "notes_on_the_results": {"notes": ["Miller's ratio is the powder's d over the cube of the mean linear susceptibility. The run bounds its own numerical error at 0.08 pm/V in an entry of d.", "The remaining notes are on the crystal's structure and ground state.", "Without spin–orbit coupling, a narrow gap in r²SCAN of a compound of Sb, Te, Hg or Tl can be too wide as well as too narrow."]}, "run_times": {"this_property": ["r²SCAN DFPT Raman tensors and χ⁽²⁾ with their ground state (10 atoms, 49 k-points, 784-point k-mesh for the density and further k-points of its own for the field's response): 14 min on 16 vCPUs (AMD EPYC)."]}}